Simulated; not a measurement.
{"formula": "GdCrSeO6", "space_group": "P-31c", "property": "magnetic ground state among collinear orders", "method": {"name": "r²SCAN+U (U = 1 eV on Cr)", "program": "dft", "known_error": "On oxides and halides with a U in our tests, it told rightly whether a magnet has a net moment or is an antiferromagnet in 158 of 184, missed measured ordered moments by 0.3 μB on average, and gave an order to 10 of 11 that really have none. Its competing phases and elements may have used any of our builds. Put on one zero, their energies agreed within 0.13 meV per atom in nine of ten, but about one magnetic run in fifty ended in another state."}, "notes": ["The moments are spins alone, and a site's is that within a sphere whose radius is about 0.4 of its atom's shortest bond.", "In our tests on oxides, the gap in r²SCAN with a U missed measured ones by 0.5 eV on average, and was about as often too wide as too narrow."], "caution": "Some of these results are doubtful; see the notes after them.", "values": {"magnetic_order": "antiferromagnetic", "kind_of_order_is_decided_in_this_method": true, "net_moment_μB_per_formula_unit": 0.0, "site_moments_μB": {"Gd": [6.87, -6.87], "Cr": [2.37, -2.37]}, "list_of_orders": [{"order": "the ground state's order (spins opposed in 2/3 of the Cr–Cr pairs at 4.98 Å, 2/3 at 5.69 Å, none of the Gd–Gd pairs at 4.91 Å and 2/3 of the Cr–Gd pairs at 3.78 Å)", "energy_meV_per_magnetic_atom": -7.4}, {"order": "spins opposed in 2/3 of the Cr–Cr pairs at 4.98 Å, 1/3 at 5.69 Å, all of the Gd–Gd pairs at 4.91 Å and half of the Cr–Gd pairs at 3.78 Å", "energy_meV_per_magnetic_atom": -7.0}, {"order": "spins opposed in 2/3 of the Cr–Cr pairs at 4.98 Å, 2/3 at 5.69 Å, none of the Gd–Gd pairs at 4.91 Å and 1/3 of the Cr–Gd pairs at 3.78 Å", "energy_meV_per_magnetic_atom": -6.6}, {"order": "Cr opposed to Gd (spins opposed in none of the Cr–Cr pairs at 4.98 Å, none at 5.69 Å, none of the Gd–Gd pairs at 4.91 Å and all of the Cr–Gd pairs at 3.78 Å)", "energy_meV_per_magnetic_atom": -2.8}, {"order": "parallel spins", "energy_meV_per_magnetic_atom": 0}]}, "structure": {"cell": {"a": 4.985, "c": 9.812}, "sites": [["Gd", "2b", 0, 0, 0], ["Cr", "2c", "1/3", "2/3", 0.25], ["Se", "2d", "2/3", "1/3", 0.25], ["O", "12i", 0.0248, 0.3813, 0.6453]], "relaxed_in": "r²SCAN+U (U = 1 eV on Cr)", "starting_structure": "a calculated one from the Open Quantum Materials Database"}, "ground_state": {"method": "r²SCAN+U", "program": "dft", "energy_above_hull_meV_per_atom": 42}, "notes_on_the_results": {"notes": ["By their coarse meshes of k-points, the list's energies can be several meV off.", "Cr spins are opposed in 2/3 of the Cr–Cr pairs at 4.98 Å and in 2/3 at 5.69 Å. Gd spins are parallel out to 4.91 Å, and opposed in 2/3 of the Gd–Gd pairs at 4.98 Å and in 2/3 at 6.99 Å. The spins form alternating (110) layers, 2.5 Å apart.", "This is the lowest state found from eight collinear starts. The list's distances and energies, per Gd or Cr atom, are from rougher runs with fewer k-points, on the structure relaxed from parallel spins. With the full k-points, and relaxed only where that promised a gain, this state lies 7.4 meV per Gd or Cr atom below parallel spins. Relaxing this order promised next to no gain, so its structure is the one to which the parallel start relaxed. The list leaves out further states, from −1.4 up."]}}